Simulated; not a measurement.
{"formula": "Mg5PtAu6", "space_group": "Immm", "property": "relaxed structure and formation energy", "method": {"name": "r²SCAN", "program": "dft", "known_error": "On alloys and other crystals with few anions or none in our tests, it missed measured formation enthalpies by 0.05 eV per atom and volumes by 1.5% on average. Its competing phases and elements may have used any of our builds. Put on one zero, their energies agreed within 0.13 meV per atom in nine of ten, but about one magnetic run in fifty ended in another state."}, "notes": ["The values with spin–orbit coupling rest on a further run, with no atom moved. All the others leave it out.", "The hull is built from a list of measured and predicted phases of these elements, in the same method. Most of those were relaxed by a learned potential and then loosely by DFT, which in a few left the potential's cell as it was.", "In our tests the cohesive energies of 22 transition metals missed by 0.4 eV per atom on average, and a compound carries its elements' errors in proportion.", "The states at the Fermi level are averaged over about 0.1 eV.", "A label such as Mg1 counts that element's sites, in the structure's order.", "The formation energy is relative to hcp Mg, fcc Pt and fcc Au.", "Our list of phases has no other structure of this formula, so none was compared."], "structure": {"cell": {"a": 4.367, "b": 7.158, "c": 13.1}, "sites": [["Mg", "2a", 0, 0, 0], ["Mg", "4i", 0, 0, 0.3507], ["Mg", "4j", 0.5, 0, 0.1744], ["Pt", "2d", 0.5, 0, 0.5], ["Au", "4h", 0, 0.2734, 0.5], ["Au", "8l", 0, 0.2401, 0.1686]], "relaxed_in": "r²SCAN", "before_relaxation": {"source": "a calculated one from the Alexandria database", "space_group": "Immm", "cell": {"a": 4.547, "b": 6.792, "c": 13.674}, "sites": [["Mg", "2a", 0, 0, 0], ["Mg", "4i", 0, 0, 0.3476], ["Mg", "4j", 0.5, 0, 0.1716], ["Pt", "2d", 0.5, 0, 0.5], ["Au", "4h", 0, 0.2714, 0.5], ["Au", "8l", 0, 0.2427, 0.1701]]}}, "values": {"formation_energy_eV_per_atom": -0.549, "energy_above_hull_meV_per_atom": 47, "cohesive_energy_eV_per_atom": 3.45, "band_gap_eV": 0.0, "states_at_fermi_level_per_eV_per_atom": 0.26, "unenhanced_sommerfeld_coefficient_mJ_per_K2_per_mol_of_atoms": 0.62, "density_g_per_cm3": 12.15, "volume_Å3_per_atom": 17.06, "magnetic_order": "none", "formation_energy_with_spin_orbit_eV_per_atom": -0.552, "band_gap_with_spin_orbit_eV": 0.0, "states_at_fermi_level_with_spin_orbit_per_eV_per_atom": 0.27, "dimensions_of_bonding": 3, "is_polar": false, "nearest_neighbours_Å": {"Mg–Au": 2.72, "Pt–Au": 2.89}, "neighbours": {"Mg1": "8 Au (4 at 2.72 and 4 at 2.80 Å) and 4 Mg at 3.16 Å", "Mg2": "8 Au (2 at 2.77, 4 at 2.88 and 2 at 2.94 Å), 2 Pt at 2.93 Å and 2 Mg at 3.18 Å", "Mg3": "8 Au (2 at 2.77, 4 at 2.78 and 2 at 2.80 Å) and 4 Mg (2 at 3.16 and 2 at 3.18 Å)", "Pt": "8 Au (4 at 2.89 and 4 at 2.93 Å) and 4 Mg at 2.93 Å [cuboctahedron]", "Au1": "6 Mg (2 at 2.72, 2 at 2.77 and 2 at 2.80 Å), 2 Pt at 2.93 Å and 4 Au at 3.11 Å", "Au2": "7 Mg at 2.77 to 2.94 Å, 1 Pt at 2.89 Å and 4 Au (2 at 3.06 and 2 at 3.11 Å)"}, "lowest_mixture_of_other_formulas": [{"formula": "Mg2Au3", "space_group": "I4/mmm", "share_of_atoms": 0.833, "formation_energy_eV_per_atom": -0.533, "structure_is_from": "Alexandria"}, {"formula": "MgPt", "space_group": "P4/mmm", "share_of_atoms": 0.167, "formation_energy_eV_per_atom": -0.912, "structure_is_by_analogy": true}], "energy_above_that_mixture_meV_per_atom": 47}, "notes_on_the_results": {"notes": ["DFT reaches this structure both by itself and after a learned potential has taken the relaxation's first steps. No distortion of lower symmetry was looked for, except any that an order of spins or orbitals brings, so the crystal may be unstable against one.", "No lower state came from starting with parallel spins."]}, "run_times": {"relaxation_and_ground_state": ["The learned potential PET-MAD, first guess at the structure, which DFT may not use (12 atoms): 15 s on 4 vCPUs (AMD EPYC).", "r²SCAN single point, 5 runs (12 atoms): from 12 s (48 k-points, spin-polarised) to 49 s (160 k-points, spin-polarised, light settings) on 4 vCPUs (Intel Xeon), summing to 2.0 min.", "r²SCAN single point (12 atoms, 480 k-points): 8 s on 16 vCPUs (AMD EPYC).", "r²SCAN relaxation, 3 runs (12 atoms): from 5 s (192 k-points, 4 steps) to 16 s (480 k-points, 7 steps) on 16 vCPUs (AMD EPYC), summing to 31 s.", "r²SCAN relaxation (12 atoms, 64 k-points, 4 steps): 19 s on 4 vCPUs (Intel Xeon).", "r²SCAN single point with band energies (12 atoms, 243 k-points, bands at 194 k-points): 21 s on 16 vCPUs (Intel Xeon).", "r²SCAN single point with density of states (12 atoms, 135 k-points, 1,080-point k-mesh for the density of states): 28 s on 16 vCPUs (Intel Xeon).", "r²SCAN+SOC single point with density of states (12 atoms, 135 k-points, 1,080-point k-mesh for the density of states): 37 s on 16 vCPUs (Intel Xeon).", "Together these used 44 vCPU-minutes."]}}